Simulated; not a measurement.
{"formula": "Na3Pb2USe6", "space_group": "C2/m", "property": "band gap", "method": {"name": "HSE06, without phonons or spin–orbit coupling", "program": "dft", "known_error": "We have no test on such magnets, and in our tests on four magnetic dioxides of actinides HSE06 missed the measured gap by 0.3 eV on average."}, "notes": ["Whether the gap is direct is judged in the zone of the magnetic cell, which is twice as large as the crystal's primitive cell and folds its bands.", "HSE06 with spin–orbit coupling isn't set up here for magnets.", "Spin–orbit coupling, which is left out, splits a partly filled f shell, and may change this gap markedly.", "The remaining notes are on the crystal's structure and ground state.", "A partly filled 5f shell has several states in r²SCAN, and a calculation can end in one that is up to 0.1 eV per atom above the lowest, with another gap and another ranking of the magnetic orders.", "The ground state's moments on uranium are the spins alone, without the orbital moments that spin–orbit coupling brings. The real moments on uranium, and their order, may be quite different, or they may vanish.", "r²SCAN puts the filled 5f levels of uranium too high and the empty ones too low, so the real gap may be much wider than r²SCAN's.", "r²SCAN+rVV10 can choose the wrong magnetic order, or give one to a crystal that really has none."], "caution": "The crystal's structure or ground state is in some doubt; see the notes after the results.", "structure": {"cell": {"a": 7.407, "b": 12.827, "c": 7.199, "beta": 110.28}, "sites": [["Na", "2a", 0, 0, 0], ["Na", "4g", 0, 0.3258, 0], ["Pb", "4h", 0, 0.1654, 0.5], ["U", "2d", 0, 0.5, 0.5], ["Se", "4i", 0.2753, 0, 0.7365], ["Se", "8j", 0.233, 0.3469, 0.7397]], "relaxed_in": "r²SCAN+rVV10", "starting_structure": "a calculated one from the Alexandria database"}, "values": {"band_gap_eV": 1.74, "gap_type": "indirect", "least_direct_gap_eV": 1.79, "band_gap_with_spin_orbit_eV": null}, "ground_state": {"method": "r²SCAN+rVV10", "program": "dft", "energy_above_hull_meV_per_atom": 0, "band_gap_eV": 1.18, "band_gap_with_spin_orbit_eV": 1.04, "magnetic_order": "antiferromagnetic"}, "notes_on_the_results": {"notes": ["The remaining notes are on the crystal's structure and ground state.", "The spins lie 7.2 Å or more apart and hardly couple, so they would be paramagnetic at all but the lowest temperatures.", "The ground state's band edges weren't searched for again with spin–orbit coupling, so its gap with that may be too wide."]}, "run_times": {"this_property": ["HSE06 single point with band energies, 2 runs (24 atoms, 12 k-points, bands at 4 k-points, spin-polarised): 8.4 to 30 min each on 32 vCPUs (Intel Xeon).", "PBEsol+U single point, 2 runs (24 atoms, 4 k-points, spin-polarised): 55 to 60 s each on 4 vCPUs (Intel Xeon).", "PBEsol+U single point (24 atoms, 4 k-points, spin-polarised): 1.9 min on 16 vCPUs (Intel Xeon).", "PBEsol+U search for the lowest filling of the orbitals (24 atoms, 4 k-points, spin-polarised, light settings): 18 min on 4 vCPUs (Intel Xeon).", "Together these used 22 vCPU-hours."]}}